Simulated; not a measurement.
{"formula": "Ba4PtF", "space_group": "Cmcm", "property": "Bader charges", "method": {"name": "r²SCAN, with Bader's analysis of the density", "program": "our DFT code", "known_error": "In our tests on over 100 crystals, our DFT code's and VASP's mean charges of an element differed by 0.01 e in the median, and by about 0.3 e at most, in perchlorates, where our DFT code's match a calculation with all the electrons."}, "notes": ["Sites are numbered by element in the order of the structure's list, and are given only where an element's atoms differ by 0.05 e or more.", "A Bader charge is not an oxidation state: in a salt it's usually smaller, and in an alloy it also counts how the atoms share the space.", "Our own script averages the atoms' charges, and gives any maximum of the density on a bond between two like atoms of a non-metal or metalloid to those atoms.", "Electrons between the atoms, as in an electride, count as an atom's unless the density has a maximum there.", "The values leave out spin–orbit coupling."], "structure": {"cell": {"a": 10.571, "b": 10.958, "c": 9.352}, "sites": [["Ba", "8f", 0, 0.1958, 0.0168], ["Ba", "8g", 0.2058, 0.4814, 0.25], ["Pt", "4c", 0, 0.9897, 0.25], ["F", "4c", 0, 0.3456, 0.25]], "relaxed_in": "r²SCAN", "starting_structure": "a calculated one from the Alexandria database"}, "values": {"mean_charges_e": {"Ba": 0.7, "Pt": -1.87, "F": -0.92}, "charges_of_unlike_sites_e": {"Ba1": 0.84, "Ba2": 0.56}, "mean_basin_volumes_Å3": {"Ba": 51.7, "Pt": 46.5, "F": 17.5}}, "ground_state": {"method": "r²SCAN", "program": "our DFT code", "energy_above_hull_meV_per_atom": 56, "magnetic_order": "none"}, "run_times": {"this_property": ["Our DFT code, r²SCAN single point with Bader charges (12 atoms, 192 k-points): 32 s on 16 vCPUs (Intel Xeon)."]}}